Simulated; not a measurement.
{"material": "amorphous Sc₀.₇Mg₀.₃O₁.₃₅ on monolayer WS₂", "family": "amorphous insulators on monolayer channels", "design": {"channel": "WS2", "host": "Sc", "guest": "Mg", "share": 0.3, "nitrogen": 0}, "what": "one periodic stack of amorphous Sc₀.₇Mg₀.₃O₁.₃₅ and monolayer WS₂, with two interfaces", "formula": "Mg16Sc38W12H8O77S24", "method": "A stack is periodic, with one perfect trigonal prismatic sheet of 12 formula units between the two faces of a film of the insulator. The film was melted and quenched alone by the learned potential PET-MAD, with every mass set to 25 u, and four hydrogens on each face, which extra anions balance (two H₂O in an oxide). Restraints kept it within 21 Å, the anions apart, and each hydrogen on an anion near its face. That potential, with D3's dispersion, laid the sheet on the film and set the stack's height. Then r²SCAN+rVV10 relaxed its atoms for up to about eight steps at Γ, and r²SCAN at one other k-point lined up the sheet and the film's middle by the potentials at their atoms. The insulator's edges are medians over 6 cells of the glass alone, which PET-MAD quenched and r²SCAN relaxed. They are from PBE0 with 1/ε∞ of exact exchange, in one snapshot of PET-MAD's zero-point and 300 K vibrations. The sheet is cut from the 2H crystal, as r²SCAN+rVV10 relaxes that. Its edges are the free sheet's in HSE06, each moved as spin–orbit coupling moves r²SCAN's. The code is our DFT code, but for the crystal, the spin–orbit shifts and the glass's ε∞, which are VASP's.", "check_against_measurements": {"summary": "This method failed its check, against 20 barriers for holes by photoemission on MoS₂ and WS₂ of one or more layers. A change of insulator was 1.31 eV off (root mean square), where 0.5 was allowed and predicting no change gives 1.28. The values were 1.0 eV off, and the worst, one each of TiO₂ and ZnO, 2.5 eV. Three changes of channel on silica were 0.95 eV off, against 0.57. Six conduction edges by internal photoemission were from 0.4 eV too low to 1.4 eV too high. These figures are from before hydrogen was tethered to the anions in the melt. The channel's gap, which the barrier for electrons subtracts, is unchecked, as are the density, the permittivity and the bonds.", "properties": {}}, "caveats": ["The barriers rest on the dipoles of the film's faces, which the potential and the assumed amount of hydrogen set, and the standard errors leave that out. The potential feels no long-range field, and nothing keeps a film unpolarised. So a stack's barriers are for the film's middle, between faces whose own can differ by 2 eV. An insulator that is grown on a sheet may meet it quite differently, and its screening of the sheet's gap isn't included.", "A stack has a gap if r²SCAN gives it over 0.3 eV at its one k-point. The others are averaged in, and the mean is unsound if they are the majority.", "By our own rule, a cell is partly crystallised if its cations' strongest Bragg peak is over half a perfect crystal's. Glassy ones have 0.15 to 0.4 of it, and some lie between.", "The hybrid's gaps of these glasses can miss those of real films by about 2 eV either way. Silica's is 9.9 eV against a measured 8.9 (Afanas'ev and Stesmans, 2000).", "The quick quench leaves defects in some films, such as molecules of water, or silicon with under four anions."], "this_stack": {"electron_barrier_ev": 2.681, "hole_barrier_ev": 1.073, "r2scan_gap_at_one_k_point_ev": 2.146}, "mean_of_all_stacks": {"electron_barrier_ev": 2.591, "hole_barrier_ev": 1.164, "percent_with_a_gap": 100.0}, "partly_crystallised": false, "strongest_bragg_peak_of_the_cations": 0.335, "closest_pair_across_without_hydrogen": {"atoms": "S–O", "angstrom": 2.81}, "hydrogens_on_no_anion": 0, "oxygens_with_two_or_more_hydrogens": 0, "quench_ps": 14.1, "structure_from_learned_potential": {"lattice_angstrom": [[10.97, 0.0, 0.0], [-5.485, 9.5, 0.0], [0.0, 0.0, 24.965]], "sites_fractional": [["W", 0.1665, 0.6483, 0.0653], ["S", 0.8342, 0.3158, 0.0014], ["S", 0.8331, 0.3155, 0.1266], ["W", 0.3338, 0.9812, 0.0649], ["S", 0.0009, 0.6489, 0.002], ["S", 0.999, 0.648, 0.1276], ["W", 0.1669, 0.1487, 0.0655], ["S", 0.8334, 0.815, 0.0018], ["S", 0.8337, 0.8168, 0.1274], ["W", 0.3314, 0.4798, 0.0665], ["S", 0.0015, 0.1489, 0.0021], ["S", 0.9992, 0.1485, 0.1272], ["W", 0.4993, 0.8156, 0.0651], ["S", 0.1673, 0.4816, 0.003], ["S", 0.1647, 0.481, 0.1282], ["W", 0.4996, 0.3152, 0.0645], ["S", 0.1669, 0.9819, 0.0034], ["S", 0.1668, 0.9815, 0.1276], ["W", 0.6682, 0.6507, 0.065], ["S", 0.3325, 0.3151, 0.0029], ["S", 0.3344, 0.3144, 0.1284], ["W", 0.8338, 0.9819, 0.0641], ["S", 0.4978, 0.6451, 0.0056], ["S", 0.5008, 0.6502, 0.1281], ["W", 0.667, 0.149, 0.0637], ["S", 0.3331, 0.8143, 0.0023], ["S", 0.3335, 0.8153, 0.1277], ["W", 0.8343, 0.4826, 0.0641], ["S", 0.4994, 0.1487, 0.0018], ["S", 0.5012, 0.149, 0.1266], ["W", 0.9994, 0.8145, 0.0651], ["S", 0.6665, 0.4828, 0.002], ["S", 0.6674, 0.4847, 0.1256], ["W", 0.0, 0.315, 0.0646], ["S", 0.6655, 0.9807, 0.0012], ["S", 0.6673, 0.9834, 0.1266], ["Sc", 0.1134, 0.3716, 0.4833], ["Sc", 0.9166, 0.3528, 0.6184], ["Sc", 0.1156, 0.6812, 0.5375], ["Sc", 0.3663, 0.8497, 0.6375], ["O", 0.4792, 0.5573, 0.7762], ["O", 0.9589, 0.5616, 0.5906], ["Sc", 0.5341, 0.3891, 0.2763], ["O", 0.3086, 0.6161, 0.661], ["O", 0.9882, 0.4786, 0.6858], ["Sc", 0.8467, 0.4565, 0.2714], ["Mg", 0.4145, 0.4888, 0.4575], ["O", 0.0404, 0.1959, 0.315], ["Sc", 0.0294, 0.139, 0.7161], ["Mg", 0.5664, 0.1876, 0.7038], ["O", 0.4299, 0.7499, 0.3572], ["O", 0.3577, 0.221, 0.2943], ["Sc", 0.3542, 0.8585, 0.7635], ["Mg", 0.1703, 0.1389, 0.4636], ["O", 0.9556, 0.1891, 0.6444], ["O", 0.5948, 0.6384, 0.6698], ["Sc", 0.5991, 0.8624, 0.4063], ["O", 0.1013, 0.0622, 0.7778], ["O", 0.1105, 0.7154, 0.4578], ["Sc", 0.2375, 0.2653, 0.346], ["Mg", 0.4118, 0.6444, 0.8308], ["O", 0.1386, 0.8396, 0.589], ["Mg", 0.9998, 0.9166, 0.6058], ["O", 0.4431, 0.1745, 0.5361], ["O", 0.5622, 0.9396, 0.5972], ["O", 0.7877, 0.9572, 0.8483], ["Sc", 0.4595, 0.6761, 0.7159], ["O", 0.5159, 0.8805, 0.7003], ["O", 0.0862, 0.0625, 0.5486], ["O", 0.2305, 0.5479, 0.8723], ["Sc", 0.878, 0.9871, 0.513], ["Mg", 0.7976, 0.2475, 0.4897], ["O", 0.2807, 0.3264, 0.5022], ["O", 0.509, 0.6507, 0.5517], ["Mg", 0.1567, 0.4894, 0.7185], ["O", 0.1851, 0.0701, 0.3779], ["O", 0.8254, 0.7065, 0.5297], ["O", 0.4169, 0.0599, 0.6379], ["Sc", 0.0712, 0.3964, 0.3097], ["O", 0.4265, 0.4134, 0.3855], ["O", 0.9668, 0.4699, 0.8089], ["O", 0.5248, 0.8634, 0.8064], ["Sc", 0.1324, 0.2284, 0.5978], ["Sc", 0.7809, 0.5019, 0.5446], ["O", 0.5925, 0.4752, 0.4782], ["Mg", 0.7162, 0.9675, 0.7727], ["O", 0.5948, 0.5919, 0.286], ["Sc", 0.3309, 0.0432, 0.3315], ["O", 0.4008, 0.0593, 0.7582], ["O", 0.4362, 0.866, 0.4518], ["O", 0.6643, 0.3566, 0.2279], ["O", 0.126, 0.0751, 0.6574], ["Sc", 0.9469, 0.0766, 0.3787], ["Sc", 0.0855, 0.8708, 0.4196], ["Mg", 0.2769, 0.0487, 0.6904], ["O", 0.0524, 0.5258, 0.2562], ["Mg", 0.8621, 0.4655, 0.7466], ["O", 0.8941, 0.6489, 0.7313], ["O", 0.8744, 0.7444, 0.6412], ["O", 0.6094, 0.0721, 0.5072], ["Sc", 0.6179, 0.944, 0.8776], ["O", 0.2397, 0.9058, 0.2631], ["O", 0.6273, 0.4725, 0.5918], ["O", 0.9236, 0.6601, 0.293], ["O", 0.9632, 0.959, 0.4447], ["O", 0.6807, 0.8505, 0.4797], ["O", 0.8027, 0.9279, 0.7114], ["O", 0.7126, 0.1889, 0.6519], ["Mg", 0.1405, 0.6298, 0.8282], ["O", 0.1942, 0.3336, 0.7306], ["Sc", 0.4418, 0.0574, 0.4668], ["Sc", 0.5872, 0.3764, 0.4086], ["O", 0.2808, 0.6421, 0.7682], ["O", 0.6524, 0.1396, 0.8613], ["Sc", 0.4563, 0.5894, 0.3387], ["O", 0.4887, 0.1623, 0.3973], ["Sc", 0.6923, 0.1945, 0.3602], ["Mg", 0.7408, 0.6999, 0.4585], ["Sc", 0.583, 0.1397, 0.5819], ["Sc", 0.3687, 0.3465, 0.7673], ["O", 0.1066, 0.2551, 0.4164], ["Sc", 0.2318, 0.0263, 0.8214], ["Sc", 0.0192, 0.6818, 0.6627], ["O", 0.7649, 0.3135, 0.5589], ["O", 0.8965, 0.1559, 0.7742], ["O", 0.4577, 0.2967, 0.7081], ["Sc", 0.5202, 0.8416, 0.5251], ["Sc", 0.6932, 0.6978, 0.5887], ["O", 0.2162, 0.8255, 0.6947], ["Mg", 0.502, 0.4316, 0.6532], ["O", 0.3855, 0.2317, 0.8284], ["Sc", 0.735, 0.0101, 0.6479], ["O", 0.7496, 0.0577, 0.3865], ["Sc", 0.2698, 0.7058, 0.4105], ["O", 0.1142, 0.4034, 0.5737], ["O", 0.5193, 0.7356, 0.8957], ["O", 0.2737, 0.4496, 0.3083], ["O", 0.7008, 0.2853, 0.7654], ["O", 0.3104, 0.7321, 0.5622], ["Sc", 0.8443, 0.2699, 0.8232], ["Mg", 0.25, 0.0259, 0.5555], ["O", 0.8537, 0.3116, 0.3149], ["O", 0.6793, 0.4258, 0.3326], ["Mg", 0.5423, 0.1967, 0.8148], ["Sc", 0.1215, 0.7099, 0.2983], ["Sc", 0.3187, 0.549, 0.5882], ["Sc", 0.7743, 0.6761, 0.3362], ["O", 0.101, 0.021, 0.8825], ["O", 0.7541, 0.3361, 0.4256], ["O", 0.8028, 0.9178, 0.5908], ["O", 0.213, 0.8413, 0.3639], ["O", 0.6349, 0.6965, 0.3909], ["O", 0.9292, 0.1811, 0.5044], ["O", 0.0916, 0.556, 0.3635], ["O", 0.8847, 0.8924, 0.3301], ["Sc", 0.9454, 0.5297, 0.4193], ["Mg", 0.4532, 0.3597, 0.543], ["Sc", 0.7847, 0.7336, 0.7091], ["Sc", 0.9869, 0.0915, 0.8401], ["O", 0.2238, 0.8376, 0.8246], ["O", 0.2346, 0.9942, 0.4758], ["O", 0.9809, 0.4583, 0.487], ["O", 0.5309, 0.0723, 0.3082], ["O", 0.3384, 0.373, 0.6079], ["O", 0.9989, 0.2634, 0.8746], ["O", 0.2836, 0.5598, 0.4551], ["O", 0.8681, 0.6646, 0.4082], ["H", 0.5388, 0.0325, 0.2751], ["H", 0.6465, 0.3265, 0.1912], ["H", 0.9361, 0.931, 0.2974], ["H", 0.2389, 0.9385, 0.2275], ["H", 0.2467, 0.5629, 0.9101], ["H", 0.104, 0.0021, 0.92], ["H", 0.5265, 0.6858, 0.9261], ["H", 0.0826, 0.3576, 0.8765]]}, "structure_after_r2scan": {"lattice_angstrom": [[10.97, 0.0, 0.0], [-5.485, 9.5, 0.0], [0.0, 0.0, 24.965]], "sites_fractional": [["W", 0.1503, 0.6385, 0.0728], ["S", 0.8175, 0.306, 0.0092], ["S", 0.818, 0.3056, 0.1349], ["W", 0.3175, 0.9717, 0.0725], ["S", 0.984, 0.6387, 0.0097], ["S", 0.9831, 0.6387, 0.1355], ["W", 0.1504, 0.1393, 0.0728], ["S", 0.8174, 0.806, 0.0091], ["S", 0.8168, 0.8061, 0.1353], ["W", 0.3164, 0.4713, 0.0732], ["S", 0.9846, 0.1391, 0.0093], ["S", 0.9832, 0.1388, 0.1355], ["W", 0.483, 0.8051, 0.0724], ["S", 0.1508, 0.4722, 0.0099], ["S", 0.1497, 0.4715, 0.1358], ["W", 0.4836, 0.3057, 0.0725], ["S", 0.1504, 0.9721, 0.0103], ["S", 0.1501, 0.9717, 0.1352], ["W", 0.6505, 0.64, 0.0721], ["S", 0.3166, 0.3055, 0.0098], ["S", 0.3174, 0.3052, 0.1361], ["W", 0.8177, 0.9726, 0.0721], ["S", 0.4815, 0.6367, 0.0108], ["S", 0.484, 0.6393, 0.1358], ["W", 0.6506, 0.1396, 0.0721], ["S", 0.3166, 0.8047, 0.0094], ["S", 0.3171, 0.805, 0.1356], ["W", 0.8169, 0.4723, 0.0723], ["S", 0.4834, 0.1391, 0.0094], ["S", 0.4837, 0.1385, 0.1351], ["W", 0.9828, 0.8049, 0.0725], ["S", 0.6501, 0.4724, 0.0093], ["S", 0.6503, 0.4751, 0.1343], ["W", 0.9839, 0.3053, 0.0722], ["S", 0.6499, 0.9721, 0.009], ["S", 0.6506, 0.9726, 0.1348], ["Sc", 0.1153, 0.375, 0.4807], ["Sc", 0.9227, 0.3556, 0.6166], ["Sc", 0.1206, 0.6885, 0.5352], ["Sc", 0.3744, 0.8539, 0.636], ["O", 0.4827, 0.5588, 0.7757], ["O", 0.9662, 0.5658, 0.5889], ["Sc", 0.5359, 0.3935, 0.2747], ["O", 0.316, 0.6201, 0.6593], ["O", 0.9946, 0.4823, 0.6841], ["Sc", 0.8469, 0.4591, 0.2694], ["Mg", 0.4125, 0.4869, 0.4513], ["O", 0.0404, 0.1985, 0.3108], ["Sc", 0.0358, 0.1439, 0.7143], ["Mg", 0.5735, 0.1889, 0.7021], ["O", 0.4326, 0.756, 0.3539], ["O", 0.3609, 0.2232, 0.29], ["Sc", 0.3581, 0.8606, 0.7614], ["Mg", 0.1735, 0.144, 0.4584], ["O", 0.9614, 0.1921, 0.6424], ["O", 0.6001, 0.6385, 0.6687], ["Sc", 0.6008, 0.8631, 0.4044], ["O", 0.1125, 0.0724, 0.7764], ["O", 0.1122, 0.7193, 0.4549], ["Sc", 0.2389, 0.2684, 0.3407], ["Mg", 0.4179, 0.6482, 0.8302], ["O", 0.1435, 0.846, 0.5858], ["Mg", 0.0045, 0.9216, 0.6046], ["O", 0.4468, 0.1769, 0.534], ["O", 0.5679, 0.9439, 0.5952], ["O", 0.7931, 0.9594, 0.8472], ["Sc", 0.4656, 0.6781, 0.7146], ["O", 0.5228, 0.8831, 0.6995], ["O", 0.0883, 0.0665, 0.5463], ["O", 0.2376, 0.5552, 0.8725], ["Sc", 0.8821, 0.9906, 0.5101], ["Mg", 0.8001, 0.251, 0.4872], ["O", 0.2837, 0.3284, 0.4979], ["O", 0.5146, 0.6572, 0.5514], ["Mg", 0.1641, 0.4953, 0.7162], ["O", 0.1898, 0.0762, 0.3741], ["O", 0.8282, 0.7057, 0.5266], ["O", 0.4273, 0.0645, 0.638], ["Sc", 0.0728, 0.3999, 0.3075], ["O", 0.4303, 0.4168, 0.3789], ["O", 0.9717, 0.4725, 0.8082], ["O", 0.5304, 0.8632, 0.8052], ["Sc", 0.1381, 0.2316, 0.5962], ["Sc", 0.7898, 0.5052, 0.5432], ["O", 0.5907, 0.4783, 0.4736], ["Mg", 0.7219, 0.9708, 0.7703], ["O", 0.5997, 0.5978, 0.2812], ["Sc", 0.3342, 0.0469, 0.3289], ["O", 0.4064, 0.0618, 0.7576], ["O", 0.4392, 0.8688, 0.4497], ["O", 0.6571, 0.3377, 0.2284], ["O", 0.1323, 0.0796, 0.6558], ["Sc", 0.9486, 0.0814, 0.3758], ["Sc", 0.0868, 0.8742, 0.4162], ["Mg", 0.2865, 0.0579, 0.6884], ["O", 0.0526, 0.5276, 0.2531], ["Mg", 0.8689, 0.4684, 0.7452], ["O", 0.9006, 0.6519, 0.7296], ["O", 0.8796, 0.7467, 0.639], ["O", 0.6131, 0.0751, 0.5048], ["Sc", 0.6224, 0.9454, 0.875], ["O", 0.2407, 0.9083, 0.2608], ["O", 0.6325, 0.4746, 0.5891], ["O", 0.9256, 0.6632, 0.2897], ["O", 0.9699, 0.9676, 0.4414], ["O", 0.6841, 0.8519, 0.4773], ["O", 0.8091, 0.9306, 0.7095], ["O", 0.7204, 0.1927, 0.65], ["Mg", 0.1464, 0.6328, 0.8268], ["O", 0.1995, 0.3387, 0.7283], ["Sc", 0.4457, 0.0602, 0.4643], ["Sc", 0.5903, 0.38, 0.4052], ["O", 0.2862, 0.6451, 0.7672], ["O", 0.6574, 0.1404, 0.8602], ["Sc", 0.459, 0.5959, 0.3334], ["O", 0.4919, 0.1642, 0.3936], ["Sc", 0.6927, 0.1955, 0.358], ["Mg", 0.7381, 0.6974, 0.4563], ["Sc", 0.5881, 0.1437, 0.5801], ["Sc", 0.3715, 0.3478, 0.7661], ["O", 0.1106, 0.2627, 0.4113], ["Sc", 0.2401, 0.0307, 0.8198], ["Sc", 0.025, 0.6852, 0.6611], ["O", 0.7709, 0.316, 0.5571], ["O", 0.9032, 0.1582, 0.7734], ["O", 0.4592, 0.2967, 0.7064], ["Sc", 0.5238, 0.8446, 0.5233], ["Sc", 0.698, 0.6989, 0.5866], ["O", 0.2229, 0.8284, 0.6927], ["Mg", 0.5057, 0.4319, 0.6507], ["O", 0.3928, 0.2363, 0.8274], ["Sc", 0.7415, 0.0127, 0.6454], ["O", 0.7488, 0.0578, 0.3825], ["Sc", 0.2723, 0.7106, 0.4082], ["O", 0.1181, 0.4048, 0.5707], ["O", 0.5219, 0.7376, 0.8993], ["O", 0.2763, 0.4544, 0.3033], ["O", 0.7076, 0.2864, 0.7638], ["O", 0.3145, 0.7363, 0.5603], ["Sc", 0.85, 0.2728, 0.822], ["Mg", 0.2503, 0.0297, 0.5504], ["O", 0.8562, 0.3185, 0.3141], ["O", 0.6842, 0.4359, 0.3306], ["Mg", 0.549, 0.2009, 0.8132], ["Sc", 0.1234, 0.7122, 0.2958], ["Sc", 0.3227, 0.5527, 0.5859], ["Sc", 0.7771, 0.68, 0.3333], ["O", 0.1077, 0.0245, 0.8811], ["O", 0.7553, 0.3391, 0.4228], ["O", 0.8078, 0.9198, 0.5884], ["O", 0.2167, 0.846, 0.3613], ["O", 0.6356, 0.6982, 0.3873], ["O", 0.9317, 0.1837, 0.499], ["O", 0.0948, 0.5616, 0.3606], ["O", 0.8931, 0.8969, 0.3286], ["Sc", 0.9477, 0.5342, 0.4167], ["Mg", 0.4576, 0.3641, 0.5393], ["Sc", 0.7902, 0.7357, 0.7068], ["Sc", 0.993, 0.0947, 0.8382], ["O", 0.2308, 0.8409, 0.8237], ["O", 0.2388, 0.999, 0.4716], ["O", 0.9824, 0.4622, 0.4847], ["O", 0.5383, 0.0841, 0.3], ["O", 0.3442, 0.3778, 0.6047], ["O", 0.0033, 0.2647, 0.8745], ["O", 0.2864, 0.5635, 0.452], ["O", 0.8698, 0.6683, 0.4055], ["H", 0.5334, 0.0073, 0.2795], ["H", 0.6198, 0.2377, 0.2341], ["H", 0.9474, 0.9361, 0.2963], ["H", 0.2327, 0.9439, 0.2267], ["H", 0.2631, 0.5761, 0.9095], ["H", 0.1048, 0.9972, 0.9179], ["H", 0.5687, 0.6972, 0.9186], ["H", 0.0854, 0.3596, 0.8768]]}, "definitions": "The barrier for holes is the channel's valence edge less the insulator's, and that for electrons is the insulator's conduction edge less the channel's. By our own rule, the glass's valence edge passes over one filled level for every 20 anions, which in oxides usually puts it 0.2 to 0.7 eV under the highest, and with nitrogen can put it further. Its conduction edge passes over up to as many empty levels that are spread over fewer than ten atoms.", "run_times": ["r²SCAN and HSE06 on the channel in our DFT code, 2 runs (3 to 12 atoms): 22 to 28 s each on 16 vCPUs (AMD EPYC, Intel Xeon).", "melt, quench and vibrations of the glass with PET-MAD, 6 runs (113 atoms): 2,331 to 2,720 s each on 4 vCPUs (AMD EPYC).", "r²SCAN relaxation of the glass in our DFT code, 6 runs (113 atoms): 90 to 636 s each on 16 vCPUs (AMD EPYC).", "levels of the glass in our DFT code, once with HSE06 and twice with dielectric-dependent PBE0, 6 runs (113 atoms): 336 to 521 s each on 16 vCPUs (AMD EPYC).", "melt and quench of the film with PET-MAD, 16 runs (139 atoms): 885 to 2,662 s each on 4 vCPUs (AMD EPYC, Intel Xeon).", "relaxation of the sheet on the film with PET-MAD and D3, 16 runs (175 atoms): 467 to 805 s each on 4 vCPUs (AMD EPYC).", "r²SCAN+rVV10 relaxation of the stack in our DFT code, 16 runs (175 atoms): 71 to 154 s each on 16 vCPUs (AMD EPYC, Intel Xeon)."]}